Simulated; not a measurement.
{"formula": "Ba4Au3Ge20", "space_group": "Pm-3n", "property": "sound speeds, the Debye temperature, and rough estimates of the thermal conductivity", "method": {"name": "Christoffel's equation for sound, starting from the crystal as relaxed in r²SCAN+rVV10", "program": "dft", "run_in": "r²SCAN+rVV10", "by_quantity": ["Debye temperature, longitudinal speed of sound, transverse speed of sound: r²SCAN+rVV10, from the elastic constants"], "in_general": "The elastic constants, from strained cells in the ground state's own method, give the speeds and the Debye temperature. Cahill's model gives the conductivity of a glass, and Slack's formula a rough one for the crystal, with no scattering calculated and the anharmonicity guessed from Poisson's ratio. In our test on 51 measured crystals, with r²SCAN's elastic constants, Slack's was typically off by a factor of 2.6, either way. The ground state's own program gives the stresses. Our own scripts fit the elastic constants to them, and apply the published formulas."}, "caution": "Some of these results are doubtful; see the notes after them.", "structure": {"cell": {"a": 10.789}, "sites": [["Ba", "2a", 0, 0, 0], ["Ba", "6c", 0.25, 0, 0.5], ["Au", "6d", 0.25, 0.5, 0], ["Ge", "16i", 0.1833, 0.1833, 0.1833], ["Ge", "24k", 0, 0.1169, 0.3086]], "relaxed_in": "r²SCAN+rVV10", "starting_structure": "a calculated one from the Materials Project"}, "values": {"longitudinal_sound_speed_of_a_polycrystal_in_km/s": 4.02, "shear_sound_speed_of_a_polycrystal_in_km/s": 2.14, "Debye_mean_of_the_sound_speeds_in_km/s": 2.38, "highest_sound_speed_in_any_direction_in_km/s": 4.13, "lowest_sound_speed_in_any_direction_in_km/s": 1.92, "acoustic_impedance_of_a_polycrystal_in_MRayl": 27.6, "Debye_temperature_from_the_elastic_constants_in_K": 248, "least_lattice_thermal_conductivity_at_300_K_by_Cahill's_model_in_W/(m_K)": 0.54, "lattice_thermal_conductivity_at_300_K_by_Slack's_formula_in_W/(m_K)": null}, "notes_on_the_results": {"notes": ["Sound, from the elastic constants by the DFT code's r²SCAN+rVV10: in a polycrystal 4.02 km/s lengthwise and 2.14 in shear, from a bulk modulus of 69.0 GPa, a shear modulus of 31.3 GPa and a density of 6.86 g/cm³. Its acoustic impedance is 27.6 MRayl.", "The three waves' speeds in km/s are 3.87, 2.30 and 2.30 along a. Over all directions they range from 1.92 to 4.13.", "Debye temperature: 248 K, from a mean speed of 2.38 km/s, which is over the single crystal's directions and weights the slowest waves most.", "Cahill's model gives 0.54 W/(m K) at 300 K for the conductivity that its lattice would have as a glass, which is roughly the least that it could have.", "In r²SCAN+rVV10 it is a metal, whose electrons carry and scatter heat, so Slack's estimate is left out.", "A strain moves atoms by up to 0.08 Å, so a constant may depend on the strain's size."]}, "run_times": {"this_calculation": ["r²SCAN+rVV10 relaxation in a fixed cell for the elastic constants, 2 runs (54 atoms, 7×7×7 k-mesh, 7 steps): 16 to 20 min each on 32 vCPUs (AMD EPYC).", "r²SCAN+rVV10 relaxation in a fixed cell for the elastic constants (54 atoms, 7×7×7 k-mesh, 2 steps): 2.7 min on 16 vCPUs (AMD EPYC).", "r²SCAN+rVV10 single point for the elastic constants (54 atoms, 7×7×7 k-mesh): 83 s on 16 vCPUs (AMD EPYC).", "Together these used 20 vCPU-hours."]}}